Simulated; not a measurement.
{"step": "CH3NCH* → CH3N* + CH*", "face": "C54-TiSi₂(131)", "about": "Part of a network of reactions for the thermal atomic layer deposition of TiSi2 on itself. The slab was cut from the crystal at rev-vdW-DF2's lattice (a = 4.805, b = 8.267, c = 8.541 Å), and is 7.5 Å thick, with its lowest 50% of atoms held and Si and Ti outermost. In rev-vdW-DF2 its surface energy is 10% above that of the lowest face that was tried, (111), at chemical potentials midway between those of the film's equilibria with its two neighbouring solids. In rev-vdW-DF2's tests of this slab with Cl, CO and an adatom, a finer k-mesh than the energies' moved an energy of adsorption by up to 0.01 eV (0.8%), a wider cell (where the site was the same) by 0.008 eV (0.5%), and more held layers by 0.01 eV (0.7%), where the percentages are of those energies' mean size. By rev-vdW-DF2's static energies this ending would take up more Si even at the film's Si-poor limit, so a lone fragment here binds to a face that would probably be partly covered. The film is taken to be this form of the crystal, though it may grow in another, or be amorphous.", "method": "Plane-wave PAW DFT in our DFT code. rev-vdW-DF2 made the structures and vibrations, from starts that learned potentials proposed, and r²SCAN+rVV10, optB88-vdW and RPBE are single points on those structures. optB88-vdW is close kin to rev-vdW-DF2, so their agreement shows little, and RPBE has no dispersion, so it binds large fragments too weakly. A star marks what is adsorbed. Each fragment is alone in its cell on a clean face, where a film that grows is crowded and rough. Energies are electronic, with no zero-point energy unless they say so. The slab is Ti24Si48, with its lowest 36 atoms held, in a cell of 1.11 nm² by 25 Å, with a dipole correction. Its k-mesh is 2×2 shifted for structures and 3×3 shifted for energies, which are extrapolated from a Gaussian smearing of 0.2 eV. Each energy had a search for lower electronic states. rev-vdW-DF2's also tested for a magnet, and the other methods have spin only where it found one. Wavenumbers are with the slab held still, so by the reduced mass the stretch of a bond to one of its atoms is too low, by up to about half where that atom is much the lighter. Reactants and products are each at their lowest found, and apart, from runs that aren't among those timed here. Atoms count as bonded within 1.22 times the sum of their covalent radii plus 0.1 Å, and hollows of different stacking aren't told apart.", "search": "The learned potential PET-MAD began 18 scans and 40 guesses with the bonds half made, and refined the lowest, which it also tried at 24 other places. Another learned potential climbed from 32 copies of the lowest tops. DFT tried 2 of the lowest paths, and a lower one may exist. Moves between sites and conformers are taken to be faster than the step. One calculator jumped between all these structures, which is the likely cause of any warning on its trajectory's energy.", "known_errors": ["Against 15 barriers of small molecules on Ru, Rh, Ir and NiAl, derived from measurements (three are those of functionals that match molecular beams, one of them RPBE), the mean absolute error was 0.41 eV (46% of the mean size) in rev-vdW-DF2, 0.50 (55%) in r²SCAN+rVV10, 0.35 (39%) in optB88-vdW and 0.16 (18%) in RPBE. On average rev-vdW-DF2 put the 7 from the gas 0.56 eV (77%) too low, the 5 splittings on the surface 0.29 eV (31%) too low and the 3 recombinations 0.28 eV (22%) too high. In rev-vdW-DF2, 29 differences between them of over 0.2 eV (0.87 on average) were 58% off, and 86% had the right sign. So rev-vdW-DF2 missed our pass mark (0.2 eV and 25%, with differences under 50% off and 85% right in sign). RPBE met it. Trends between faces are barely tested. No measured case had a halogen, a precursor or a large ligand, or was on Mo or a silicide.", "A random 162 steps were searched again on PET-MAD alone, about three times as hard and from another seed. In rev-vdW-DF2 its top was over 0.1 eV lower (about 14% of a typical barrier) in 24, and that much higher in 11. Only 10 of the lower ones were converged saddles that lead to the products, and those were at most 0.5 eV lower.", "As a test of the program alone, VASP made r²SCAN+rVV10 single points on the same structures for 1099 steps of smaller fragments without spin. Its barriers differed from our DFT code's by a mean 0.004 eV (0.6% of their mean size), and by at most 0.03."], "outcome": "The top is a saddle that was converged on DFT's forces, with a negative curvature along its mode. DFT relaxations from its two sides gave the structures before and after it. Those could stop at 0.05 eV/Å, so either may be a shelf and no true minimum.", "top_above_the_reactants_eV": {"rev-vdW-DF2": 1.2, "r²SCAN+rVV10": 1.18, "optB88-vdW": 1.17, "RPBE": 1.28, "range": "0.11 eV, 9% of their mean size (0.03 eV without RPBE)"}, "reaction_energy_eV": {"rev-vdW-DF2": -0.86, "r²SCAN+rVV10": -1.05, "optB88-vdW": -0.98, "RPBE": -0.83, "range": "0.22 eV, 24% of their mean size (0.19 eV without RPBE)", "signs": "agree"}, "rates": {"about": "By transition-state theory, at kT/h over the highest in free energy of the top and the two sides, with no tunnelling, diffusion or count of equivalent paths. Where two fragments meet, a constant is per site, and is to be multiplied by both coverages. The adsorbate's atoms vibrate harmonically on a rigid slab, with imaginary modes and those under 50 cm⁻¹ raised to that, which understates the entropy of what is loosely bound.", "°C": [200, 300, 400], "forward": {"rev-vdW-DF2_zero_point_change_to_the_top_eV": -0.1, "rev-vdW-DF2_prefactor_over_the_top_at_300_°C_per_s": "2.4e+13", "log10_rate_constant_per_s": {"rev-vdW-DF2": [1.7, 3.8, 5.3], "r²SCAN+rVV10": [1.8, 3.9, 5.4], "optB88-vdW": [2.0, 4.0, 5.5], "RPBE": [0.8, 3.1, 4.7], "range": [1.2, 0.9, 0.8], "range_without_RPBE": [0.3, 0.2, 0.2]}}, "backward": {"rev-vdW-DF2_zero_point_change_to_the_top_eV": -0.02, "rev-vdW-DF2_prefactor_over_the_top_at_300_°C_per_s": "6.1e+12", "log10_rate_constant_per_s": {"rev-vdW-DF2": [-8.9, -5.1, -2.4], "r²SCAN+rVV10": [-10.7, -6.6, -3.7], "optB88-vdW": [-9.9, -5.9, -3.1], "RPBE": [-9.5, -5.6, -2.8], "range": [1.8, 1.5, 1.3], "range_without_RPBE": [1.8, 1.5, 1.3]}}}, "in_rev-vdW-DF2": {"apart": {"CH3NCH*": "C to 1 Si and 1 Ti; N to 1 Si and 1 Ti", "CH3N*": "N to 1 Si and 2 Ti", "CH*": "C to 2 Si and 2 Ti"}, "along_the_path": {"before": {"eV_against_the_top_on_the_structures_mesh": -0.23, "parting_C1–N3_Å": 1.5, "bonded": "C to 2 Si and 1 Ti; N to 1 Si and 2 Ti"}, "top": {"eV_against_the_top_on_the_structures_mesh": 0.0, "parting_C1–N3_Å": 1.85, "bonded": "C to 2 Si and 2 Ti; N to 1 Si and 2 Ti"}, "after": {"eV_against_the_top_on_the_structures_mesh": -1.67, "parting_C1–N3_Å": 2.96, "bonded": "C to 2 Si and 2 Ti; N to 1 Si and 2 Ti"}}, "at_the_top": {"bonds_to_the_slab_Å": {"C1–Si(s)": [1.89, 2.04], "C1–Ti(s)": [2.4, 2.46], "N3–Si(s)": [1.89], "N3–Ti(s)": [2.08, 2.22]}, "own_bonds_Å": {"C1–H2": 1.1, "C1–N3": 1.85, "N3–C4": 1.48, "C4–H5": 1.1, "C4–H6": 1.11, "C4–H7": 1.1}, "bader_charge_e": -2.17, "bader_charges_e": {"C1": -1.23, "H2": 0.05, "N3": -1.35, "C4": 0.3, "H5": 0.02, "H6": 0.01, "H7": 0.04}, "work_function_eV": {"clean": 4.38, "with_it": 3.83}, "d_band_centre_of_the_bonded_atoms_when_clean_eV": 1.14, "largest_move_of_a_slab_atom_Å": 0.77, "wavenumbers_cm-1": "444i 110 129 158 283 331 369 440 577 776 993 1033 1091 1098 1388 1420 1430 2893 2956 2995 2996", "structure_Å": "C1 0.00 0.00 0.62; H2 0.08 0.36 1.65; N3 -1.00 -1.52 0.93; C4 -1.24 -1.72 2.37; H5 -0.35 -1.44 2.97; H6 -2.10 -1.12 2.71; H7 -1.46 -2.78 2.56; Si(s) -0.27 1.25 -0.77; Ti(s) 2.15 0.07 -0.58; Ti(s) -2.27 -0.23 -0.11; Si(s) 0.71 -1.87 0.20; Ti(s) -1.43 -3.09 -0.59"}}, "notes_on_the_results": {"doubts": ["The top moves an atom of the slab by 0.77 Å, so it doesn't simply lie on the face as that was cut."]}, "run_times": ["a search for a fragment's poses with the learned potential PET-MAD (79 atoms): 309 s on 16 vCPUs (AMD EPYC).", "a search for a step's saddles with the learned potential PET-MAD (79 atoms): 540 s on 16 vCPUs (Intel Xeon).", "rev-vdW-DF2 search for a saddle and its ends in our DFT code, with the learned potential PET-MAD choosing the steps (79 atoms): 811 s on 16 vCPUs (Intel Xeon).", "rev-vdW-DF2 relaxation of a slab in our DFT code (72 atoms): 31 s on 16 vCPUs (AMD EPYC).", "rev-vdW-DF2 single point on a slab in our DFT code, with a search for lower electronic states, 3 runs (72 to 79 atoms): 14 to 362 s each on 16 vCPUs (AMD EPYC, Intel Xeon).", "r²SCAN+rVV10 single point on a slab in our DFT code, with a search for lower electronic states, 2 runs (72 to 79 atoms): 104 to 217 s each on 16 vCPUs (AMD EPYC, Intel Xeon).", "optB88-vdW single point on a slab in our DFT code, with a search for lower electronic states, 2 runs (72 to 79 atoms): 31 to 102 s each on 16 vCPUs (AMD EPYC, Intel Xeon).", "RPBE single point on a slab in our DFT code, with a search for lower electronic states, 2 runs (72 to 79 atoms): 29 to 40 s each on 16 vCPUs (AMD EPYC, Intel Xeon).", "searches for saddles and their ends with a learned potential, and not DFT (79 atoms): 22 s on one shared H100.", "rev-vdW-DF2 force constants of an adsorbate by finite differences in our DFT code, 2 runs (79 atoms): 264 to 936 s each on 16 vCPUs (AMD EPYC, Intel Xeon)."]}